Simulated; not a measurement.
{"film": "amorphous Ga–Zn oxide (Ga:Zn = 1:1)", "defect": "one Cl in place of an O", "series": "Cl atoms in place of O in amorphous Ga–Zn oxide (Ga:Zn = 1:1), from site to site", "method": "Plane-wave PAW DFT in our DFT code, at the one k-point (¼, ¼, ¼) and at the film's own fixed lattice. r²SCAN found the structures, with the middle of a smooth cutoff at 330 eV in the searches and then at 540 eV. HSE06, DD-PBE0 and HISS are single points at those structures, at 510 eV. DD-PBE0 has 1/ε∞ = 0.306 of exact exchange, by the film's calculated ε∞, and HISS is a double range-separated hybrid. An even number of electrons was relaxed without spin, and then tested for a lower magnetic state in r²SCAN, but not in the hybrids. \"HSE06, relaxed\" is no single point, but has each structure converged again in HSE06. At each charge DFT relaxed starting structures about the site. Where a first round of those gave a form of the wanted sort, with an even number of electrons, a learned potential proposed more. The lowest form of that sort was taken, which needn't be the lowest in the cell. Where hops were searched, it then settled, step by step, into any lower minimum that it reaches with its charge kept, either over less than 0.2 eV or, if that minimum is no hop away, by a way no higher than its lowest hop. The film wasn't annealed about it. At +1 it's the ion Cl⁻ at the chosen O's site, or within 2.5 Å of it. At −1, r²SCAN searched for a form that traps two further electrons on metals, of which one lies within 4.2 Å of that site or of the ion. Where there is none, or the level (+1/−1) lies over the conduction edge, it's a shallow donor as far as this search shows, and any such trap is at most metastable. Its starts had the ion at or beside its site, so that form and level are for an ion that has had no time to diffuse away. Parting into a neutral vacancy and a distant ion is often lower, and is estimated apart, where both were calculated. That adds the vacancy's formation energy to that of the added ion that is its cell's lowest in r²SCAN, with no interaction or barrier. Charge 0 wasn't searched, since all three traps of one electron that we tested gave it to the band in a larger cell. A formation energy has the Fermi level at the same method's conduction edge, counts Cl from ½Cl₂ and O from ½O₂ at rest, and has Kumagai and Oba's correction for a charge's images. A level (q/q′) is the Fermi level at which those charges' lowest forms tie. Unless they say otherwise, levels are counted from the same method's conduction edge in the perfect cell, with its atoms at rest, so a positive one is in the band. The valence edge is that cell's highest filled level, and a level under it means that the holes would rather be in the band. Two charges' forms may lie at different places, and what is calculated from both then includes the energy of that move. The edges are from a 2×2×2 mesh through Γ. Electrons that spread over more than a quarter of the atoms are the band's, and give no value. Atoms' charges and spins, lengths and harmonic wavenumbers are r²SCAN's, the last with all but the defect's own atoms held. A free energy adds the ideal gases, those atoms' modes and an O₂'s spin states, less the chosen O's three modes for each O of the film that those atoms include or replace, and no other change in the film's vibrations or edges. To see whether the glass itself had relaxed, each of r²SCAN's forms was undone and relaxed, which can miss a gain. A form one hop away wasn't, and may include one. It's the end of a hop that was recorded, and others may end lower. In, Ga and Zn count as bonded to O, F or N within 2.65, 2.35 and 2.5 Å, and to Cl within 0.35 more. Two anions are bonded within 2.1 Å, or 2.3 with Cl. A metal's count of O leaves out an added O₂. Its bond to O is broken or made if it passes that length by 0.15 Å on both sides. Coordinates are in Å from the middle of the defect's anions, or from the O that has most of a lone hole, as are a form's distances to the chosen site and to other forms. The film's change leaves out any atom that is added or taken out, with its bonds.", "film's_making": "The film is modelled by 8 cubic, periodic and stoichiometric cells of 162 atoms, with no surface and no hydrogen of their own. A learned potential cooled each from a melt, at 10 K/ps from 1,900 to 700 K, at no pressure. r²SCAN relaxed the cells to zero pressure, though a cube keeps a shear stress of about 1 GPa, and aged them: it put a vacancy (neutral, and +2) or a proton at each O, or a hydride beside each metal atom, relaxed, undid that and relaxed again, and kept any form that was over 0.04 eV lower with no O–O or metal–metal bond. A wider search can still find lower ones. A sputtered or ALD film isn't made so, and its structure may differ.", "known_errors": "At 30 sites of ten such defects in three compositions, r²SCAN's search was repeated with up to twice the starts and other random shakes. Of their 55 forms, 51 kept their energy within 0.05 eV. The other four differed by 0.3 to 0.5 eV (20 to 35% of r²SCAN's mean gap), two each way, so a search can miss a lower form. The two that fell were among the five traps beside F or Cl, so the level (+1/−1) may well be too high, there by 0.15 eV. In cells four times as large, relaxed again in r²SCAN at the lower cutoff and with no new search, 55 formation energies moved by 0.13 eV, and 39 levels by 0.12 (root mean squares; both about 9% of that gap). Those of charged added O, of two holes and of two trapped electrons moved by up to 0.5. At the same structures, 16 r²SCAN levels differed in VASP by 0.04 eV, and 47 formation energies by 0.08 (root mean squares; 3 and 6% of that gap). At 15 sites this defect's formation energy at +1 was higher there, by 0.13 eV (9%) on average, for a reason that we haven't traced. From each method's conduction edge, 27 two-electron levels of added O, and of N, F or Cl in an O's place, lay on average 0.60 eV higher in r²SCAN than in the RPA with G₀W₀'s edge, and 0.42 higher in HSE06 (20 and 14% of G₀W₀'s gap). DD-PBE0's and HISS's differed from the RPA's by 2 and 4% of it (root mean squares).", "lab_check": "No energy or level of this defect in an amorphous film was compared with a measurement, so those and their trends with composition are unchecked. In crystals, the enthalpies of making ZnCl₂, GaCl₃ and InCl₃ from their metals' oxides and Cl₂, with O₂ given off, were compared with measured ones, at 298 K and with r²SCAN's harmonic modes. HSE06's were 0.06 eV off for each Cl (a root mean square; 25% of these small enthalpies), within our bar of 0.2 eV, r²SCAN's 28%, DD-PBE0's 24% and HISS's 9%. HSE06's changes between metals were off by 12% of the measured changes, within our bar of 50%. None has dispersion, which would lower these open crystals, so errors may cancel there. HSE06's gap of amorphous InGaZnO₄ is 21% under measured ones, and DD-PBE0's and HISS's are 8 to 9% over.", "cell": {"atoms": "Ga36 Zn36 O90", "side_Å": 12.7, "film's_density_g/cm³": 5.17}, "site": "cell 5, site 101 (Ga2Zn), an O that was chosen at random, apart from its cell's others", "that_O_in_the_perfect_film": {"its_metals_(and_how_many_O_each_has)": "Ga at 1.84 Å (4 O), Ga at 1.89 Å (4 O), Zn at 1.91 Å (3 O)", "Bader_charge_e": -1.28, "electron's_potential_energy_over_the_mean_at_O_eV": -0.46, "atoms_within_3.5_Å_of_it_xyz": "O 0.00 0.00 0.00; Ga 0.15 1.04 1.51; Ga -1.29 0.76 -1.15; Zn -0.04 -1.91 0.13; O -1.47 -0.70 -2.30; O -2.75 0.63 -0.01; O -1.00 2.52 1.26; O 1.11 1.24 -2.56; O -0.77 0.39 2.94; O 1.81 1.60 1.98; O 1.51 -2.96 0.49; O -1.42 2.49 -1.86"}, "cell's_gap_eV": {"r²SCAN": 1.92, "HSE06": 3.17, "DD-PBE0": 4.44, "HISS": 4.1, "HSE06, relaxed": 3.19}, "calculated_static_permittivity_in_the_correction": 10.8, "charges": [{"charge": "+1", "starting_structures": "26", "it_is": "a chloride ion", "its_anions": [{"atom": "Cl", "its_metals_(and_how_many_O_each_has)": "Ga at 2.22 Å (3 O), Zn at 2.49 Å (3 O)", "Bader_charge_e": -0.64}], "from_the_chosen_site_Å": 0.61, "film's_change": {"furthest_move": "Zn by 1.54 Å", "move_over_0.5_Å": "4 Zn, 3 Ga and 3 O", "bonds_broken": "2 Ga–O and 4 Zn–O", "bonds_made": "3 Ga–O and 4 Zn–O"}, "atoms_within_3.5_Å_xyz": "Cl 0.00 0.00 0.00; Ga -0.43 1.45 1.63; Zn -0.09 -2.35 -0.82; Ga -0.41 -0.18 -2.97; O -2.05 -0.37 -2.20; O 1.27 1.97 2.00; O 0.47 1.47 -2.73; O 0.60 -1.65 -2.61; O 1.15 -2.93 0.50; O -1.38 0.70 2.98", "its_own_atoms'_wavenumbers_cm⁻¹": [308, 134, 100], "formation_energy_eV": {"r²SCAN": 1.69, "HSE06": 2.13, "DD-PBE0": 2.66, "HISS": 2.65, "HSE06, relaxed": 2.15}, "of_which_the_images'_correction_in_r²SCAN_eV": 0.11, "to_add_for_a_free_energy_eV": {"against": "1 bar of Cl₂ and 0.2 bar of O₂"}}, {"charge": "−1", "starting_structures": "41, of which 12 shared their charge with a band, or had no bond to hold it", "it_is": "a chloride ion, with two electrons trapped near it", "its_anions": [{"atom": "Cl", "its_metals_(and_how_many_O_each_has)": "Ga at 2.26 Å (3 O), Ga at 2.37 Å (3 O), Zn at 2.83 Å (2 O)", "Bader_charge_e": -0.61}], "trapped_electrons": {"of_the_highest_filled_level": "Zn with 2 O has 28% (and gains 0.68 e), Zn with 3 O has 22% (and gains 0.46 e)", "closest_of_those_metals": "Zn–Zn at 2.30 Å, against 5.18 in the perfect film"}, "from_the_chosen_site_Å": 0.39, "film's_change": {"furthest_move": "Zn by 2.27 Å", "move_over_0.5_Å": "2 Zn and 3 O", "bonds_broken": "4 Zn–O", "bonds_made": "4 Zn–O"}, "atoms_within_3.5_Å_xyz": "Cl 0.00 0.00 0.00; Ga -0.19 1.34 1.81; Ga -1.87 0.86 -1.18; Zn 1.02 -1.70 2.02; O 0.80 1.36 -2.48; O -1.89 -0.61 -2.28; O -3.09 0.67 0.16; O 1.45 1.91 2.24; O -1.39 2.68 1.33; O -1.25 0.55 3.04; O 1.23 -3.05 0.68; O 0.97 -2.04 -2.62", "its_own_atoms'_wavenumbers_cm⁻¹": [284, 220, 123], "trapped_electrons'_Kohn–Sham_level_from_the_conduction_edge_eV": {"r²SCAN": -0.45, "HSE06": -1.07, "DD-PBE0": -2.13, "HISS": -1.56, "HSE06, relaxed": -1.13}, "formation_energy_eV": {"r²SCAN": 2.45, "HSE06": 2.38, "DD-PBE0": 1.87, "HISS": 2.17, "HSE06, relaxed": 2.35}, "of_which_the_images'_correction_in_r²SCAN_eV": 0.07, "to_add_for_a_free_energy_eV": {"against": "1 bar of Cl₂ and 0.2 bar of O₂", "100 °C": -0.06}}], "between_the_charges'_forms_in_r²SCAN_Å": {"+1 and −1": 0.3}, "levels_from_the_conduction_edge_eV": {"(+1/−1)": {"r²SCAN": 0.38, "HSE06": 0.12, "DD-PBE0": -0.39, "HISS": -0.24, "HSE06, relaxed": 0.1}}, "stablest_of_these_charges_at_the_conduction_edge,_before_any_hop": {"r²SCAN": "+1", "HSE06": "+1", "DD-PBE0": "−1", "HISS": "−1", "HSE06, relaxed": "+1"}, "those_methods_agree_on_it": false, "formation_energy_of_this_site's_bare_vacancy,_before_any_settling_elsewhere,_by_charge_eV": {"+2": {"r²SCAN": 4.68, "HSE06": 5.14, "DD-PBE0": 6.25, "HISS": 6.21, "HSE06, relaxed": 5.17}, "0": {"r²SCAN": 3.82, "HSE06": 3.7, "DD-PBE0": 3.82, "HISS": 4.12, "HSE06, relaxed": 3.7}}, "energy_of_filling_it_from_½Cl₂,_with_electrons_at_the_conduction_edge_eV": {"from charge 0 to +1": {"r²SCAN": -2.13, "HSE06": -1.57, "DD-PBE0": -1.17, "HISS": -1.47, "HSE06, relaxed": -1.55}, "from charge +2 to +1": {"r²SCAN": -2.99, "HSE06": -3.01, "DD-PBE0": -3.6, "HISS": -3.56, "HSE06, relaxed": -3.02}}, "if_it_parts_into_that_vacancy_and_a_distant_ion": {"added_ions_compared_in_this_cell": 1, "formation_energy_of_the_lowest_at_−1_eV": {"r²SCAN": -1.19, "HSE06": -1.13, "DD-PBE0": -1.74, "HISS": -1.71, "HSE06, relaxed": -1.15}, "its_sum_with_the_neutral_vacancy's_eV": {"r²SCAN": 2.63, "HSE06": 2.57, "DD-PBE0": 2.08, "HISS": 2.41, "HSE06, relaxed": 2.55}, "that_sum_over_the_searched_form_at_−1_eV": {"r²SCAN": 0.18, "HSE06": 0.2, "DD-PBE0": 0.21, "HISS": 0.24, "HSE06, relaxed": 0.2}, "level_(+1/−1)_with_that_sum,_from_the_conduction_edge_eV": {"r²SCAN": 0.47, "HSE06": 0.22, "DD-PBE0": -0.29, "HISS": -0.12, "HSE06, relaxed": 0.2}}, "notes": ["At charge +1, this is the form into which it settled while its hops were searched, 0.43 eV under the first search's lowest in r²SCAN. ", "At charge −1, in r²SCAN, the highest filled level lies within 0.55 eV of the conduction edge, so in a larger cell the band may take its electrons.", "At charge +1, the film doesn't go back once the defect is undone, but in r²SCAN stays 0.37 eV over where it began.", "At charge −1, the film doesn't go back once the defect is undone, but in r²SCAN stays 0.15 eV over where it began.", "In r²SCAN, HSE06 and relaxed HSE06 it's a shallow donor here, unless the ion can leave its site behind, and this form at −1 is at most metastable."], "note_on_the_runs": "A run of rough relaxations has up to four, with the time of all and the steps of the longest.", "run_times": ["rough r²SCAN relaxations of a search, in our DFT code, 50 runs (162 atoms): 54 to 4,626 s each on 4 vCPUs (AMD EPYC, Intel Xeon).", "relaxations with a learned potential, and not DFT (162 atoms): 5 s on one shared H100.", "r²SCAN relaxation and single point, in our DFT code, 7 runs (162 atoms): 174 to 291 s each on 8 vCPUs (AMD EPYC, AMD EPYC 9755).", "single points in HSE06, DD-PBE0, HISS, with the search for lower states, in our DFT code, 4 runs (162 atoms): 36 to 49 s each on one H100.", "HSE06 relaxation and single point, in our DFT code, 4 runs (162 atoms): 21 to 38 s each on one H100.", "r²SCAN force constants by finite differences, in our DFT code, 4 runs (162 atoms): 264 to 549 s each on 8 vCPUs (AMD EPYC 9755, Intel Xeon).", "the molecule Cl₂ in each method, with its modes, in our DFT code (2 atoms): 325 s on 8 vCPUs (Intel Xeon).", "the molecule O₂ in each method, in our DFT code (2 atoms): 79 s on one H200.", "single points in r²SCAN, HSE06, DD-PBE0, HISS, with the search for lower states, in our DFT code (162 atoms): 117 s on one H100.", "single points in HSE06, with the search for lower states, in our DFT code (162 atoms): 39 s on one H100."]}